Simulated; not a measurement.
{"material": "amorphous Zr₀.₉La₀.₁O₁.₁₉N₀.₅₁ on GaN", "family": "amorphous insulators on GaN and silicon carbide", "design": {"channel": "GaN", "host": "Zr", "guest": "La", "share": 0.1, "nitrogen": 0.3}, "what": "one cell of amorphous Zr₀.₉La₀.₁O₁.₁₉N₀.₅₁", "formula": "La4Zr35N20O46", "method": "Quenched from the melt with the learned potential PET-MAD, which also gave the vibrations, and relaxed with its cell in r²SCAN (our DFT code). The gap with vibrations is from one snapshot, so its difference from the gap at rest is noisy. A gap is at Γ. It passes over one filled level for every 20 anions, and up to as many empty ones that are spread over fewer than ten atoms. The optical permittivity is from r²SCAN in VASP.", "check_against_measurements": {"summary": "Barriers for holes were compared with 18 photoemission values from three groups, mostly of simple oxides on GaN. A change of insulator within one group's values was 0.63 eV off, against 1.03 eV for predicting no change, but among the metal oxides alone it was hardly better than predicting no change. Barriers for electrons failed the same check (1.6 eV off, no better than no change), and oxynitrides, the interface's own dipole and the other properties are unchecked.", "properties": {"barrier for holes": {"bar": "missed, with an error in a change of 0.63 eV, where 0.5 was allowed and predicting no change gives 1.03", "least_change_taken_as_resolved": "0.65 eV"}}, "failed": {"barrier for electrons": "an error in a change of 1.63 eV, against a bar of 0.50 and 1.60 for predicting no change"}}, "known_limit": "Against 12 measured cases on GaN and SiC, ten of this method's conduction edges were within about 0.8 eV, as often high as low. MgO's was about 3 eV too low, and that of an oxide of Al and Ti 1.5 eV too high. So a change in the barrier for electrons between insulators was no better than predicting none.", "caveats": ["By our own rule, a cell is partly crystallised if its cations' strongest Bragg peak is over half a perfect crystal's. Glassy ones have 0.15 to 0.4 of it, and some lie between.", "The hybrid's gaps of these glasses can miss those of real films by about 2 eV either way. Silica's is 9.9 eV against a measured 8.9 (Afanas'ev and Stesmans, 2000), and MgO's barriers on GaN are 2.3 eV for holes and 0.1 for electrons, against a measured 1.2 and 2.8 (Supardan and colleagues, 2019)."], "quench_ps": 13.8, "partly_crystallised": false, "density_g_cm3": 5.445, "optical_permittivity_zz": 5.558, "gap_ev": {"r2scan": 2.933, "hse06": 3.737, "dielectric_dependent_pbe0": 3.937, "dielectric_dependent_pbe0_with_vibrations": 3.78}, "cations": {"La": {"anions_around": 7.5, "median_bond_angstrom": 2.518}, "Zr": {"anions_around": 6.029, "median_bond_angstrom": 2.147}}, "largest_force_left_ev_angstrom": 0.666, "structure_from_learned_potential": {"lattice_angstrom": [[11.367, 0.0, 0.0], [0.0, 11.367, 0.0], [0.0, 0.0, 11.367]], "sites_fractional": [["O", 0.508, 0.345, 0.0572], ["O", 0.4035, 0.7369, 0.4029], ["O", 0.8674, 0.6068, 0.1691], ["O", 0.2349, 0.371, 0.0587], ["O", 0.891, 0.2916, 0.3578], ["O", 0.0291, 0.8536, 0.1673], ["Zr", 0.5544, 0.4067, 0.8847], ["Zr", 0.7766, 0.6243, 0.7361], ["Zr", 0.2209, 0.7752, 0.4699], ["Zr", 0.4964, 0.6983, 0.873], ["Zr", 0.3602, 0.5615, 0.3467], ["Zr", 0.847, 0.4372, 0.2593], ["Zr", 0.8999, 0.2876, 0.5392], ["N", 0.29, 0.1531, 0.5602], ["O", 0.9312, 0.1777, 0.9832], ["O", 0.2921, 0.6386, 0.571], ["Zr", 0.9858, 0.8421, 0.6534], ["N", 0.0945, 0.6259, 0.0434], ["O", 0.2447, 0.2408, 0.3008], ["Zr", 0.5149, 0.8745, 0.3759], ["O", 0.5654, 0.886, 0.9292], ["O", 0.8873, 0.2151, 0.703], ["Zr", 0.0353, 0.6399, 0.861], ["La", 0.2768, 0.9852, 0.1871], ["O", 0.5005, 0.8919, 0.189], ["O", 0.2344, 0.4415, 0.4002], ["N", 0.3486, 0.7281, 0.982], ["O", 0.1096, 0.0983, 0.1115], ["O", 0.5042, 0.216, 0.4454], ["Zr", 0.9583, 0.9933, 0.0649], ["Zr", 0.3553, 0.2909, 0.1575], ["Zr", 0.9874, 0.1136, 0.8076], ["O", 0.9992, 0.4284, 0.5283], ["Zr", 0.7382, 0.9185, 0.5591], ["O", 0.6424, 0.7441, 0.7718], ["O", 0.2923, 0.965, 0.9876], ["N", 0.5557, 0.8915, 0.5522], ["O", 0.928, 0.7382, 0.3482], ["Zr", 0.755, 0.6101, 0.0187], ["O", 0.2889, 0.3604, 0.6341], ["O", 0.013, 0.3407, 0.174], ["N", 0.652, 0.2468, 0.8633], ["Zr", 0.5724, 0.4598, 0.1837], ["Zr", 0.2954, 0.5201, 0.7041], ["O", 0.8706, 0.0173, 0.2306], ["O", 0.7454, 0.4341, 0.0982], ["N", 0.85, 0.7114, 0.8953], ["La", 0.5037, 0.6889, 0.5982], ["N", 0.8322, 0.7582, 0.6027], ["N", 0.4563, 0.5376, 0.7849], ["La", 0.4753, 0.0778, 0.9161], ["N", 0.7733, 0.9959, 0.0213], ["O", 0.2005, 0.6829, 0.3075], ["Zr", 0.2692, 0.8576, 0.8566], ["N", 0.0677, 0.7352, 0.542], ["O", 0.3935, 0.7905, 0.7524], ["O", 0.9797, 0.9564, 0.8958], ["N", 0.6942, 0.7589, 0.1231], ["N", 0.1272, 0.2173, 0.8525], ["N", 0.5667, 0.5849, 0.0152], ["Zr", 0.0869, 0.3445, 0.3465], ["N", 0.5698, 0.6195, 0.2856], ["N", 0.7668, 0.9922, 0.7345], ["O", 0.4315, 0.3869, 0.2858], ["O", 0.7413, 0.0934, 0.5051], ["O", 0.06, 0.2043, 0.4698], ["Zr", 0.5041, 0.7152, 0.1328], ["Zr", 0.3522, 0.3038, 0.4629], ["Zr", 0.9543, 0.9121, 0.3415], ["Zr", 0.9469, 0.603, 0.5019], ["N", 0.1867, 0.5378, 0.8411], ["O", 0.1347, 0.9407, 0.3734], ["Zr", 0.2559, 0.5662, 0.0091], ["Zr", 0.0458, 0.6686, 0.2096], ["O", 0.3309, 0.0332, 0.7706], ["Zr", 0.2755, 0.2142, 0.7482], ["O", 0.4028, 0.2769, 0.8469], ["Zr", 0.7448, 0.6973, 0.2947], ["O", 0.1089, 0.7865, 0.7982], ["N", 0.7114, 0.87, 0.3534], ["O", 0.6617, 0.5654, 0.6117], ["Zr", 0.6907, 0.9441, 0.1731], ["Zr", 0.7404, 0.8819, 0.8768], ["O", 0.0743, 0.0213, 0.6794], ["Zr", 0.6977, 0.1719, 0.7004], ["N", 0.7182, 0.3138, 0.556], ["O", 0.6453, 0.1168, 0.2192], ["O", 0.3915, 0.1313, 0.1128], ["O", 0.7152, 0.5014, 0.8585], ["O", 0.5321, 0.1099, 0.6903], ["O", 0.9507, 0.5788, 0.7083], ["Zr", 0.4161, 0.0178, 0.5919], ["O", 0.0175, 0.518, 0.3232], ["O", 0.3732, 0.5697, 0.167], ["O", 0.9382, 0.9565, 0.5118], ["Zr", 0.1446, 0.055, 0.5196], ["Zr", 0.6642, 0.1968, 0.381], ["La", 0.7408, 0.2203, 0.0477], ["N", 0.6731, 0.3654, 0.3037], ["N", 0.7943, 0.5477, 0.4031], ["O", 0.4597, 0.4791, 0.4863], ["Zr", 0.0912, 0.2522, 0.0332], ["O", 0.3986, 0.9969, 0.394], ["O", 0.2633, 0.9114, 0.5738], ["Zr", 0.6469, 0.4552, 0.4723]]}, "structure_after_r2scan": {"lattice_angstrom": [[11.255, -0.451, 0.143], [-0.451, 11.019, 0.805], [0.143, 0.805, 11.798]], "sites_fractional": [["O", 0.5189, 0.3243, 0.0506], ["O", 0.4002, 0.7022, 0.4062], ["O", 0.8731, 0.6223, 0.1611], ["O", 0.2365, 0.3837, 0.1108], ["O", 0.9402, 0.3044, 0.3617], ["O", 0.0412, 0.8892, 0.1434], ["Zr", 0.5164, 0.3802, 0.8732], ["Zr", 0.7746, 0.6219, 0.7415], ["Zr", 0.2288, 0.756, 0.4729], ["Zr", 0.4936, 0.6912, 0.8554], ["Zr", 0.4052, 0.5534, 0.3258], ["Zr", 0.8696, 0.4316, 0.2377], ["Zr", 0.9406, 0.298, 0.5411], ["N", 0.3172, 0.1278, 0.5675], ["O", 0.9505, 0.2136, 0.9694], ["O", 0.2676, 0.6107, 0.6118], ["Zr", 0.0241, 0.8204, 0.6394], ["N", 0.1024, 0.6849, 0.0434], ["O", 0.2535, 0.2013, 0.3243], ["Zr", 0.4991, 0.8832, 0.3719], ["O", 0.5632, 0.8533, 0.9312], ["O", 0.8933, 0.2237, 0.7132], ["Zr", 0.0204, 0.6535, 0.8915], ["La", 0.2372, 0.9584, 0.199], ["O", 0.4949, 0.8834, 0.1791], ["O", 0.2582, 0.4335, 0.3808], ["N", 0.354, 0.7158, 0.9621], ["O", 0.1334, 0.1449, 0.0979], ["O", 0.5302, 0.2606, 0.4648], ["Zr", 0.9728, 0.0448, 0.0984], ["Zr", 0.3494, 0.2589, 0.1747], ["Zr", 0.0032, 0.1326, 0.8175], ["O", 0.9764, 0.4643, 0.5561], ["Zr", 0.6981, 0.9016, 0.6144], ["O", 0.6318, 0.7311, 0.7265], ["O", 0.2878, 0.948, 0.9979], ["N", 0.5247, 0.8584, 0.5416], ["O", 0.9137, 0.7568, 0.3393], ["Zr", 0.7507, 0.635, 0.0264], ["O", 0.309, 0.3496, 0.638], ["O", 0.998, 0.3516, 0.1412], ["N", 0.6184, 0.2409, 0.8233], ["Zr", 0.5928, 0.4289, 0.1695], ["Zr", 0.2476, 0.4738, 0.7447], ["O", 0.8534, 0.0223, 0.2349], ["O", 0.7642, 0.4429, 0.084], ["N", 0.8396, 0.719, 0.8886], ["La", 0.4889, 0.6376, 0.5928], ["N", 0.8388, 0.788, 0.5783], ["N", 0.421, 0.5235, 0.7896], ["La", 0.4783, 0.0645, 0.9611], ["N", 0.7093, 0.0589, 0.0198], ["O", 0.182, 0.7537, 0.3025], ["Zr", 0.2696, 0.8565, 0.8697], ["N", 0.057, 0.7237, 0.5155], ["O", 0.3886, 0.805, 0.7422], ["O", 0.9371, 0.9867, 0.9425], ["N", 0.7146, 0.7954, 0.1024], ["N", 0.1413, 0.2738, 0.8246], ["N", 0.5683, 0.5918, 0.0026], ["Zr", 0.1133, 0.3454, 0.3074], ["N", 0.5777, 0.5928, 0.2398], ["N", 0.7585, 0.9891, 0.7544], ["O", 0.4417, 0.371, 0.2678], ["O", 0.7749, 0.0265, 0.4728], ["O", 0.1054, 0.2362, 0.4844], ["Zr", 0.5028, 0.7323, 0.0967], ["Zr", 0.3589, 0.2998, 0.4803], ["Zr", 0.9023, 0.9275, 0.404], ["Zr", 0.8948, 0.6211, 0.5006], ["N", 0.143, 0.5054, 0.9021], ["O", 0.0752, 0.0009, 0.3385], ["Zr", 0.2378, 0.5812, 0.0437], ["Zr", 0.0409, 0.7036, 0.2115], ["O", 0.3703, 0.0218, 0.785], ["Zr", 0.2732, 0.1797, 0.7414], ["O", 0.3803, 0.2509, 0.8695], ["Zr", 0.7397, 0.6947, 0.2738], ["O", 0.1107, 0.7949, 0.802], ["N", 0.6801, 0.832, 0.3425], ["O", 0.7151, 0.5446, 0.5914], ["Zr", 0.6824, 0.9629, 0.1853], ["Zr", 0.7543, 0.9188, 0.9253], ["O", 0.1279, 0.0526, 0.7441], ["Zr", 0.7023, 0.1651, 0.6992], ["N", 0.7512, 0.2753, 0.539], ["O", 0.5831, 0.0568, 0.3072], ["O", 0.3935, 0.1076, 0.1335], ["O", 0.7034, 0.4752, 0.8475], ["O", 0.5795, 0.0613, 0.6164], ["O", 0.9543, 0.6227, 0.7276], ["Zr", 0.4072, 0.967, 0.6222], ["O", 0.0568, 0.5176, 0.2747], ["O", 0.3478, 0.6253, 0.1754], ["O", 0.0011, 0.989, 0.5434], ["Zr", 0.1657, 0.0601, 0.4723], ["Zr", 0.6663, 0.1716, 0.4103], ["La", 0.7639, 0.2827, 0.964], ["N", 0.6988, 0.3325, 0.2928], ["N", 0.8021, 0.5317, 0.3772], ["O", 0.4859, 0.4766, 0.4775], ["Zr", 0.1058, 0.3186, 0.9938], ["O", 0.3252, 0.9365, 0.3961], ["O", 0.2106, 0.891, 0.5831], ["Zr", 0.6643, 0.4243, 0.4661]]}, "run_times": ["r²SCAN and HSE06 on the channel's crystal in our DFT code (4 atoms): 11 s on 16 vCPUs (Intel Xeon).", "melt, quench and vibrations of the glass with PET-MAD, 6 runs (105 atoms): 1,025 to 2,297 s each on 4 vCPUs (AMD EPYC, Intel Xeon).", "r²SCAN relaxation of the glass in our DFT code, 6 runs (105 atoms): 281 to 711 s each on 16 vCPUs (AMD EPYC, Intel Xeon).", "levels of the glass in our DFT code, once with HSE06 and twice with dielectric-dependent PBE0, 6 runs (105 atoms): 314 to 568 s each on 16 vCPUs (AMD EPYC, Intel Xeon).", "melt and quench of the insulator on the channel with PET-MAD, 10 runs (284 atoms): 699 to 1,599 s each on 16 vCPUs (AMD EPYC, Intel Xeon).", "r²SCAN relaxation of the stack in our DFT code, 10 runs (374 atoms): 461 to 2,555 s each on 16 vCPUs (AMD EPYC, Intel Xeon)."]}